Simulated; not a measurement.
{"formula": "Tl3AcSb2Te6", "space_group": "C2/m", "property": "orbital make-up of the electronic states", "method": {"name": "r²SCAN+rVV10, with Löwdin's projections of the states", "program": "our DFT code", "known_error": "In our tests on 61 crystals, our DFT code and VASP agreed within 0.05 eV on a centre and 1 point on a share nine times in ten, but another choice of orbitals often changes a share by 10 to 60% of itself, and typically moves a centre by 0.1 eV, or by 0.3 for an early metal's d and 0.7 for a metal's p."}, "notes": ["Our DFT code projects the states on free atoms' orbitals, made orthogonal by Löwdin's method, and our own script averages over energy, so counts and shares are approximate.", "A shell's centre is the mean energy of the middle 80% of its filled states, over all its element's atoms, and its marks are the means around their 10% and 90% points. Its count includes its share of the bonds, so a formally empty shell has one too.", "The shares of the highest filled and the lowest empty state are means over any states that are degenerate with them. Those within 0.3 eV can differ, since a flatter band nearby can outweigh that state.", "The rest of the states lies in shells that aren't named, such as most elements' outer s, or in no orbital, as between the atoms. Most metals' empty p shells aren't projected on, so their neighbours' counts and shares take in part of that weight.", "The d shell of Ac is wide enough to take in part of the neighbours' states, so its weight in the filled states can be too high.", "The f shell of Ac is empty in the free atom, so its count is mixed in from other states, and its weight in the filled states depends much on the projection.", "r²SCAN puts the empty f levels of Ac too low, so their share of the lowest empty states can be too high.", "These states are calculated without spin–orbit coupling, which would split Sb 5p, Te 5p and Tl 6p.", "The remaining notes are on the crystal's structure and ground state.", "Without spin–orbit coupling, a narrow gap in r²SCAN+rVV10 of a compound of Sb, Te, Hg or Tl can be too wide as well as too narrow.", "With spin–orbit coupling a gap in r²SCAN+rVV10 is usually too narrow, so it needn't be nearer the real one than the gap without."], "structure": {"cell": {"a": 7.934, "b": 13.623, "c": 8.309, "beta": 108.3}, "sites": [["Tl", "2a", 0, 0, 0], ["Tl", "4g", 0, 0.3416, 0], ["Ac", "2d", 0, 0.5, 0.5], ["Sb", "4h", 0, 0.1667, 0.5], ["Te", "4i", 0.2181, 0, 0.7176], ["Te", "8j", 0.2469, 0.1764, 0.2734]], "relaxed_in": "r²SCAN+rVV10", "starting_structure": "a calculated one from the Alexandria database"}, "values": {"filled_shells": {"Tl 6s": {"electrons_per_atom": 1.9, "centre_eV": -4.82, "lower_mark_eV": -6.0, "upper_mark_eV": -0.8}, "Tl 6p": {"electrons_per_atom": 1.1, "centre_eV": null, "lower_mark_eV": null, "upper_mark_eV": -1.0}, "Ac 6d": {"electrons_per_atom": 1.9, "centre_eV": null, "lower_mark_eV": null, "upper_mark_eV": -0.6}, "Ac 5f": {"electrons_per_atom": 0.4, "centre_eV": -3.46, "lower_mark_eV": -10.6, "upper_mark_eV": -0.6}, "Sb 5s": {"electrons_per_atom": 1.9, "centre_eV": -8.55, "lower_mark_eV": -11.8, "upper_mark_eV": -1.4}, "Sb 5p": {"electrons_per_atom": 2.6, "centre_eV": null, "lower_mark_eV": null, "upper_mark_eV": -2.0}, "Te 5s": {"electrons_per_atom": 1.8, "centre_eV": -10.65, "lower_mark_eV": -11.8, "upper_mark_eV": -7.6}, "Te 5p": {"electrons_per_atom": 4.4, "centre_eV": -2.04, "lower_mark_eV": -4.9, "upper_mark_eV": -0.6}}, "shares_within_0.3_eV_of_the_valence_band_top_percent": {"Te 5p": 59, "Tl 6s": 18, "Ac 6d": 6, "Sb 5s": 5, "Sb 5p": 4, "Tl 6p": 3, "Te 5s": 2, "Ac 5f": 1, "the rest": 2}, "shares_within_0.3_eV_of_the_conduction_band_bottom_percent": {"Tl 6p": 37, "Sb 5p": 34, "Te 5p": 11, "Te 5s": 10, "Ac 5f": 3, "Ac 6d": 1, "Tl 6s": 1, "the rest": 3}, "shares_of_the_highest_filled_state_percent": {"Te 5p": 61, "Tl 6s": 16, "Sb 5p": 13, "Te 5s": 4, "Tl 6p": 3, "Ac 5f": 1, "the rest": 1}, "shares_of_the_lowest_empty_state_percent": {"Tl 6p": 46, "Sb 5p": 32, "Te 5s": 14, "Te 5p": 3, "Ac 5f": 2, "the rest": 3}}, "ground_state": {"method": "r²SCAN+rVV10", "program": "our DFT code", "energy_above_hull_meV_per_atom": 34, "magnetic_order": "none"}, "notes_on_the_results": {"notes": ["Part of Tl 6p lies far down, among the s bands, which pull its lower mark down to −11.0 eV, and can pull its centre too, which comes out at −3.65 eV, so neither is given as a value.", "Part of Ac 6d lies far down, among the s bands, which pull its lower mark down to −10.9 eV, and can pull its centre too, which comes out at −3.21 eV, so neither is given as a value.", "Part of Sb 5p lies far down, among the s bands, which pull its lower mark down to −8.5 eV, and can pull its centre too, which comes out at −3.58 eV, so neither is given as a value.", "Energies are from the valence-band top, and states are counted down to −12 eV, or −17 for Tl 6s, Tl 6p, Ac 6d, Sb 5s, Sb 5p, Te 5s and Te 5p. A shell may have gaps between its marks, so its centre is a mean and needn't be a level. Weight in a distant band can pull a mark far out, and the centre too."]}, "run_times": {"this_property": ["Our DFT code, r²SCAN+rVV10 single point with density of states (12 atoms, 100 k-points, 567-point k-mesh for the density of states): 34 s on 16 vCPUs (AMD EPYC)."]}}